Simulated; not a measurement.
{"formula": "Sr2Au2Bi3", "space_group": "C2/m", "property": "electric field gradients and quadrupole couplings", "method": {"name": "r²SCAN+rVV10", "program": "dft", "known_error": "These runs use's own PAW data, which differ from the ground state's."}, "notes": ["Spin–orbit coupling is left out, which can move the gradients at and beside Au and Bi. In our tests it moved some heavy elements' by next to nothing, and Bi's in Bi₂Se₃ by over half."], "caution": "Some of these results are doubtful; see the notes after them.", "structure": {"cell": {"a": 11.623, "b": 4.601, "c": 8.009, "beta": 110.5}, "sites": [["Sr", "4i", 0.3595, 0, 0.2046], ["Au", "4i", 0.335, 0, 0.7781], ["Bi", "2a", 0, 0, 0], ["Bi", "4i", 0.1154, 0, 0.4475]], "relaxed_in": "r²SCAN+rVV10", "starting_structure": "a calculated one from the Alexandria database"}, "values": {"sites": {"Sr": {"Vzz_1e21_V_per_m2": 1.88, "asymmetry": 0.14, "isotope": "87Sr", "quadrupole_coupling_size_MHz": 13.9, "highest_NQR_line_MHz": 2.31}, "Au": {"Vzz_1e21_V_per_m2": 4.79, "asymmetry": 0.71, "isotope": "197Au", "quadrupole_coupling_size_MHz": 63.3, "highest_NQR_line_MHz": 34.2}, "Bi1": {"Vzz_1e21_V_per_m2": -82.6, "asymmetry": 0.7, "Vzz_axis": "at 80° to its shortest bond (to Au)", "isotope": "209Bi", "quadrupole_coupling_size_MHz": 843, "highest_NQR_line_MHz": 135}, "Bi2": {"Vzz_1e21_V_per_m2": -37.8, "asymmetry": 0.44, "Vzz_axis": "along b", "isotope": "209Bi", "quadrupole_coupling_size_MHz": 386, "highest_NQR_line_MHz": 63.3}}}, "ground_state": {"method": "r²SCAN+rVV10", "program": "dft", "energy_above_hull_meV_per_atom": 106, "magnetic_order": "none"}, "notes_on_the_results": {"notes": ["The gradients are for atoms at rest. Vzz is the tensor's principal value of largest size. A coupling is the size of eQVzz/h, for the isotope's tabulated quadrupole moment Q (Stone, IAEA, INDC(NDS)-0833, 2021, and for Bi arXiv:2503.19488). A site's number counts its element's sites in the structure's order.", "By Löwdin's projections in the DFT code, Bi1's p orbital along the axis of Vzz holds 1.34 electrons, and the two across it 1.02 each on average; Bi2's p orbital along the axis of Vzz holds 1.29 electrons, and the two across it 1.05 each on average. These counts move charge from anions to cations, so they compare only between sites with like neighbours, and to about 0.03 electron. In our tests such counts followed large changes of a gradient, but not always those of about 10%.", "The gradient at Au is less sure than the known error says. Those of linear gold(I) were 11 to 38% too small, and those of square-planar gold(III) up to 1.9 mm/s off, most of all where the measured one is near zero.", "At Sr and Au, a coarser mesh of k-points may change the gradient by up to a quarter, or by 0.04 × 10²¹ V/m² where it is small."]}, "run_times": {"this_property": ["r²SCAN+rVV10 single point with electric field gradients (7 atoms, 1,944 k-points): 2.0 min on 16 vCPUs (Intel Xeon).", "r²SCAN+rVV10 single point with electric field gradients on a coarser k-mesh as a check (7 atoms, 972 k-points): 42 s on 4 vCPUs (Intel Xeon).", "r²SCAN+rVV10 single point (7 atoms, 480 k-points): 15 s on 16 vCPUs (AMD EPYC).", "Together these used 39 vCPU-minutes."]}}